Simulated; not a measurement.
{"formula": "LaInO3", "space_group": "P6_3cm", "property": "barrier to an ion's migration", "of": {"ion": "La", "charge": 3, "mechanism": "vacancy", "path": "the easiest"}, "method": {"name": "r²SCAN in a supercell, on paths from nudged elastic bands in the learned potential PET-MAD", "program": "The DFT code, with UPET 0.3.1 and ASE 3.30 for the paths", "known_error": ""}, "notes": ["The barrier is the least energy, above the lowest form of one isolated vacancy, at which the hops that were found join into an endless path. The energy to make the vacancy, its binding to other defects, and zero-point motion are left out.", "The supercell has 90 atoms and repeats every 11.4 Å, with the crystal's lattice held. The vacancy is made by removing La³⁺, against a uniform background charge, so no polaron goes with it. A real vacancy may take a lower charge than that.", "The potential's own figures and the size corrections come from structures that the learned potential PET-MAD relaxed and DFT didn't. The potential was trained on r²SCAN, and has no notion of charge.", "Each energy has its own size correction, for the strain between the defect and its periodic copies, which the potential finds in a cell of 270 atoms. By a sum over point charges, the charge's interaction with its copies makes the barrier too high by about 1.7 eV divided by the static permittivity, which wasn't calculated.", "An element's sites are numbered in the order in which the structure lists them.", "Fixed settings of the search for hops, unless a run says otherwise: BFGS relaxes the defect's forms to 0.015 eV/Å or for 150 steps, whichever comes first. Each hop is first relaxed halfway along, in up to 5 of the roomiest ways past the atoms in between. Only hops that may bear on a barrier, and a few more, get a band, by one of those ways. Another way gets one only if its middle lies below that band's top, so a lower way can be missed. A band starts with 5 to 9 images between its ends, and has springs of 1 eV/Å² and the improved tangent. FIRE moves it to 0.3 eV/Å or for 25 steps, and then, with its top image climbing and looser limits for the others, to 0.04 eV/Å or for 80 steps. A band that passes a resting place is split there. A top image that hasn't settled is then moved on its own, by BFGS. A hop is given up if its ends relax to other places, if over 0.12 eV/Å is left on its top image, or if an atom jumps over 2.2 Å between images. In a larger cell BFGS relaxes each form and saddle to 0.01 eV/Å or for 110 steps, with a saddle kept from moving along its unstable mode, or along its band if none is found. It counts as lost there if its fastest atom's distance to one of its 4 nearest neighbours changes by over 0.3 Å. Any band still running 120 minutes into the search is stopped, and so is any relaxation at 180 minutes.", "Fixed settings of the denser bands in PET-MAD: up to 12 hops that still have no saddle, and may decide the easiest path or the barrier that was asked for, get such bands from two starts, and keep the lower. Those have 7 to 35 images between their ends, whatever number the run has set, and springs of 5 eV/Å². FIRE moves them whole for up to 250 steps, and only then do their top images climb, by BFGS. They are given up 220 minutes into the search, and in this potential the search's other two limits on time are 180 minutes longer than usual.", "Fixed settings of DFT's correction of a hop: it takes up to 10 quasi-Newton steps, which start from the potential's force constants and move no atom over 0.2 Å. They end once the next is predicted to change the energy by under 0.02 eV, or 0.06 after the last that is allowed, and that change is added. A saddle whose first forces reach 0.15 eV/Å (rms) is also tested by a step off it, if any step is left.", "The remaining notes are on the crystal's structure and ground state.", "The gap in r²SCAN is typically 20 to 30% too narrow, by our tests."], "caution": "Some of these results are doubtful; see the notes after them.", "structure": {"cell": {"a": 6.61, "c": 12.437}, "sites": [["La", "2a", 0, 0, 0], ["La", "4b", "1/3", "2/3", 0.0302], ["In", "6c", 0.3337, 0, 0.2682], ["O", "2a", 0, 0, 0.2886], ["O", "4b", "1/3", "2/3", 0.2524], ["O", "6c", 0.3136, 0, 0.1012], ["O", "6c", 0.3531, 0, 0.4347]], "relaxed_in": "r²SCAN", "starting_structure": "a calculated one from the Alexandria database"}, "values": {"barrier_eV": 2.64, "path_crosses_the_crystal": "in the ab plane", "hops_calculated_in_DFT": [{"between": "La2 and La1", "length_Å": 3.83, "saddle_above_the_lowest_form_eV": 2.64}, {"between": "La2 and La2", "length_Å": 3.82, "direction": "along ⟨1 −1 0⟩", "saddle_above_the_lowest_form_eV": 2.65}], "energy_above_the_lowest_form_eV": {"La2": 0.0, "La1": 0.13}, "neighbours_of_the_moving_ion": {"at_the_limiting_saddle": "4 O at 2.15 to 2.48 Å, 2 more O at 2.94 Å and 3 In at 3.12 to 3.52 Å", "nearest_other_atom_there": "La at 3.33 Å", "nearest_O_there_had_they_not_moved": "1.62 to 2.72 Å", "nearest_O_when_it_is_on_its_lattice_site": "7 at 2.43 to 2.63 Å"}, "size_correction_in_the_barrier_eV": -0.02, "by_the_learned_potential_alone": {"barrier_eV": 2.55, "energies_along_the_limiting_hop_without_size_correction_eV": [0.0, 0.09, 0.74, 2.27, 2.57, 2.01, 0.34, 0.17, 0.11], "limiting_hop_bows_by_Å": 0.8}}, "ground_state": {"method": "r²SCAN", "program": "dft", "energy_above_hull_meV_per_atom": 25, "magnetic_order": "none"}, "notes_on_the_results": {"notes": ["As the potential relaxes it, without DFT, the vacancy is lowest at La2. It is 0.10 eV higher at La1.", "On the potential's vacancy and saddle, r²SCAN found forces of 0.10 eV/Å (rms). Relaxing them in r²SCAN moved atoms by up to 0.05 Å. That took 1 step for the vacancy and 1 step for the saddle.", "No barrier is given for all three directions, since the search in the learned potential found no path in all three directions among the hops of up to 6.3 Å that it screened. It dropped 2 of those, for lying over about 5 eV halfway or for sliding to another resting place. Longer hops weren't tried.", "In the supercell the potential has 2.57 eV for the saddle that limits its own easiest path, and on the same structures, with no atom moved, a second potential, PET-OMat, has 2.49 eV.", "The search follows a limited number of forms and hops, and can miss a lower path. Of 4 candidate hops, 2 were followed to a saddle.", "The remaining notes are on the crystal's structure and ground state.", "The crystal lies 25 meV per atom above another structure of this formula, a measured one (COD 2013696) in space group Pnma."]}, "run_times": {"this_property": ["The learned potential PET-MAD, relaxations and nudged elastic bands for a vacancy's hops, then single points of the smaller cell in PET-OMat (89 atoms, at least 2 paths, minima and saddles relaxed again with 269 atoms): 7.6 min on 16 vCPUs (AMD EPYC).", "The learned potential PET-MAD, finite-difference Hessian to precondition DFT's steps, 4 runs (89 atoms): 93 s to 2.3 min each on 4 vCPUs (AMD EPYC), summing to 8.5 min.", "r²SCAN single point, 8 runs (89 atoms, 1 k-point, charged cell): 33 to 48 s each on 4 vCPUs (Intel Xeon), summing to 5.5 min.", "Together these used 3.0 vCPU-hours."]}}